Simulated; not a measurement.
{"formula": "YN", "space_group": "Fm-3m", "property": "the band gap in LAK, TASK, mTASK or HLE17, semilocal stand-ins for a hybrid", "method": {"name": "a meta-GGA made for gaps, starting from the crystal as relaxed in r²SCAN", "program": "VASP 6.6.1", "settings": {"functional": "LAK"}, "run_in": "LAK", "in_general": "Each meta-GGA is self-consistent on the ground state's structure and magnetic order, without spin–orbit coupling. In our tests against measured gaps, mean errors for s–p semiconductors and wide-gap insulators were: TASK +0.1 and −0.5 eV, mTASK +0.4 and +0.5, LAK −0.2 and −2.4, HLE17 −0.3 and −1.7, and r²SCAN −0.6 and −2.5. All were low for oxides with empty d shells, and TASK averaged −0.7 in oxides and fluorides. VASP gives the levels, and our own scripts find the band edges. Any check in GPAW calls Libxc through a wrapper of our own for LAK and HLE17, and makes some of its PAW files afresh."}, "values": {"band_gap_in_LAK_in_eV": 0.79, "excess_of_the_least_direct_gap_over_the_band_gap_in_LAK_in_eV": 0.4}, "structure": {"cell": {"a": 4.896}, "sites": [["Y", "4a", 0, 0, 0], ["N", "4b", 0.5, 0.5, 0.5]], "relaxed_in": "r²SCAN", "starting_structure": "a measured one from the Crystallography Open Database"}, "notes_on_the_results": {"notes": ["Band gap in LAK, by VASP, on the structure that r²SCAN gave: 0.79 eV, indirect, from Γ to X. The least direct gap is 1.19 eV, at X.", "Band gap in r²SCAN itself, by our DFT code in the ground state: 0.58 eV, indirect, from Γ to X."]}, "run_times": {"this_calculation": ["VASP, LAK ground state and band-edge search (2 atoms, 9×9×9 k-mesh): 50 s on 16 vCPUs (AMD EPYC)."]}}